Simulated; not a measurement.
{"subject": "A step of wet etching: the Si–O bond of Si(NH₂)(OH)₂–OSiH₃, attacked in water by HF with H₃PO₄, with 3 further water molecules", "context": "The cluster is a free molecule that stands for one site of silicon oxynitride, with no lattice to hold it. The etchant is met in hot phosphoric acid with a fluoride. Clusters and etchants are crossed systematically, so this needn't be a workable etch, and one step's rate isn't a film's etch rate.", "cluster_smiles": "N[Si:1](O)(O)[O:2][SiH3]", "etchant_smiles": "[FH:3].OP(O)(O)=O", "numbered_atoms": "1 is the centre, 2 leaves it, and 3 or an atom like it attacks. Protons on N, O, S and halogens are free to move, so the names are of the starting forms.", "total_charge": 0, "method": {"search": "A learned potential (OrbMol-v2), with a correction for the solvent that we fitted to DFT, searched at random for the complexes, intermediates and saddles, with protons passing directly or by way of the other molecules. It kept only paths on which the named etchant breaks the named bond, though a water may bind the centre too, and which leave the cluster's other bonds whole. So an attack by another of the molecules, on another bond or on a capping group may be faster. Most of that search ran on a quicker network that we taught to copy the potential, which then refined the lowest. All structures are closed shells, so no path by way of radicals, or of the solid's own electrons and holes, was searched.", "structures_and_vibrations": "B3LYP-D4 in PySCF, in a C-PCM continuum of water with SMD's radii (but at least 2 Å for metals), then converged the lowest candidates, followed each saddle downhill to both its ends by relaxations in short steps, and gave the vibrations, by differences of its forces. Its basis is def2-SVP on H to F, and def2-TZVP on heavier atoms without the main groups' f functions, with diffuse functions on N, chalcogens and halogens. Every structure, vibration and energy here is from DFT or beyond. ", "energies": "Final energies are single points by PySCF, in the def2-TZVPD basis with density fitting, in SMD's continuum of water at 25 °C, with SMD18's radii for Br and I and at least 2 Å for each metal. Elements past Kr have def2's scalar-relativistic core potentials, and there is no other relativity, no spin–orbit coupling and no counterpoise correction. The second continuum is C-PCM, with 1.2 times the van der Waals radii (1.32 Å for H, and at least 2.4 Å for metals) and no surface tensions. The values in a vacuum are on the same structures. There most ions with two or more negative charges don't bind their last electrons, which only the basis holds in. CCSD(T) is a composite estimate of its basis limit in a vacuum, with ωB97M-V's solvation energy added: Hartree–Fock in quadruple zeta, MP2's correlation extrapolated from triple and quadruple zeta (both by PySCF), and Psi4's DLPNO-CCSD(T) less its local MP2 in triple zeta, with its normal cut-offs, but for a tight one on pairs and looser ones on triples. The bases are jun-cc-pV(n+d)Z for H, B to F and Al to Cl, cc-pwCVnZ for the d block, and aug-cc-pwCVnZ less its highest diffuse shell for the heavier p block, with core potentials from Cu on. The d block's outer cores and the heavier p block's d shells are correlated, and other cores are frozen. On 14 small reactions of ours, the local approximation was 0.014 eV (0.6% of their mean size) from canonical CCSD(T) on average, and at most 0.04 eV (3%), and bound every complex a little too weakly.", "charges_and_bond_orders": "Charges, Wiberg's bond orders (both in intrinsic atomic orbitals) and frontier levels are ωB97M-V's in SMD. Atoms are numbered by their lines in that point's own structure, and angles are in degrees.", "free_energies": "A free energy adds to each method's energy the zero-point and thermal terms of a rigid rotor and harmonic oscillator, with Grimme's free-rotor entropy for soft modes, at 1 mol/L. Each state is the lowest arrangement that was found for it, with no symmetry number or entropy of conformers, so values are for one bond. Changes of conformer and of hydrogen bonds, the moves of protons away from an intermediate's centre or within the reactants' and products' complexes, and a metal's uptake of water are all taken to be fast.", "barriers_and_rates": "The barrier is the largest rise in free energy along the path, from the separate reactants, their complex, or any intermediate that is reached before that rise's top. B3LYP-D4, with estimated thermal terms, judges which minima off the path are so reached. But where such a minimum seemed deep enough to raise the barrier, and its way in lay within about 30 kJ/mol of that top, ωB97M-V at 25 °C settles it for all methods. Every method's barrier is along the path that is lowest by ωB97M-V, which needn't be its own lowest. Rates are Eyring's, with no tunnelling or recrossing. The continuum is that of pure water at 25 °C at every temperature, which is a rough stand-in for a hot or concentrated bath, and its own entropy is counted in the energy. Bringing molecules together costs a gas's entropy here, so a barrier from the separate reactants probably grows too fast with temperature, by roughly 15 kJ/mol in 100 K, and these rates give no reliable activation energy."}, "known_errors": "These calculations missed their check against measurements, in every method. On 31 measured rates of molecules in water, ωB97M-V's barriers are 13 kJ/mol (17%) off on average, which is over a hundredfold in rate. It orders 49 of 53 clearly different pairs of molecules' rates rightly, but its differences are about as far off as the measured ones are large. Against 19 etch rates of Si, Ge and their compounds, each taken as one site's barrier, it's 27 kJ/mol (30%) off, and orders only 16 of 21 clear pairs rightly, so it doesn't predict selectivities. Its 22 activation energies are 30 kJ/mol (51%) too low on average. No molecule tested an oxidation, fluoride's attack on Si, or any bond of Si or Ge but Si–O, and nothing tested HfO₂, ZrO₂, a low-k film or any III–V compound but AlN. For Si–O bonds, ωB97M-V's barriers are 13 kJ/mol (19%) too high on average for four methylsiloxanes with H₃O⁺ and OH⁻, but 30 (30%) too low against six etch rates of silica. In our own tests, three new searches in place of the one, with an earlier and less thorough way of following them up, moved 102 barriers by 4 kJ/mol (6%) on average, 13 of them by over 10, and by at most 26. Converging and vibrating the structures again in a triple-zeta basis on every atom moved 21 smaller cases' barriers by 1.2 kJ/mol (1.4%) on average, and by at most 4. The forces leave out the grid's response. Adding it, on a finer grid, moved 34 structures' free energies by 0.3 kJ/mol on average (0.4% of a typical barrier), and by at most 3.", "separate_reactants": {"about": "The zero of every level is the cluster alone at 1 mol/L, and the etchant together with its waters at 1 mol/L, each in the continuum. That leaves out the coming together of HF and H₃PO₄ from a dilute bath, whose free energy is +3 kJ/mol by ωB97M-V at 1 mol/L, from three waters round each.", "cluster": {"centre": "Si2", "centre's_charge": 1.91, "centre's_neighbours": [{"atoms": "Si2–O5", "group": "O(Si), which leaves", "length_ang": 1.635, "bond_order": 0.7, "charge": -1.03, "hydrogen_bonds_accepted": 0}, {"atoms": "Si2–N1", "group": "NH₂", "length_ang": 1.692, "bond_order": 0.83, "charge": -1.07, "hydrogen_bonds_accepted": 0, "angle_from_the_leaving_atom": 117}, {"atoms": "Si2–O3", "group": "OH", "length_ang": 1.646, "bond_order": 0.73, "charge": -0.92, "hydrogen_bonds_accepted": 0, "angle_from_the_leaving_atom": 103}, {"atoms": "Si2–O4", "group": "OH", "length_ang": 1.642, "bond_order": 0.74, "charge": -0.92, "hydrogen_bonds_accepted": 0, "angle_from_the_leaving_atom": 107}], "highest_filled_eV": -10.074, "lowest_empty_eV": 0.682}, "etchant_with_its_waters": {"molecules": "H₃PO₄ + HF + 3 H₂O", "highest_filled_eV": -11.449}}, "mechanism": "associative: the centre takes a new group, and the bond breaks afterwards", "lowest_path_found": [{"point": "the reactants' complex", "molecules": "Si₂H₈NO₃⁺ + H₃PO₄ + F⁻ + 3 H₂O", "free_energy_at_25_C_kJ_per_mol": {"ωB97M-V": -2.0, "PBE0-D3(BJ)": -13.3, "r²SCAN-D4": -15.2, "LC-ωPBE-D3(BJ)": -7.8, "ωB97M-V in C-PCM": -3.4}, "energy_without_thermal_terms_by_ωB97M-V_kJ_per_mol": -67.3, "centre": "Si2", "centre's_charge": 1.94, "centre's_neighbours": [{"atoms": "Si2–O5", "group": "O(Si), which leaves", "length_ang": 1.604, "bond_order": 0.77, "charge": -1.01, "hydrogen_bonds_accepted": 0}, {"atoms": "Si2–N1", "group": "NH₃", "length_ang": 1.818, "bond_order": 0.55, "charge": -0.82, "hydrogen_bonds_accepted": 0, "angle_from_the_leaving_atom": 105}, {"atoms": "Si2–O3", "group": "OH", "length_ang": 1.613, "bond_order": 0.8, "charge": -0.92, "hydrogen_bonds_accepted": 1, "angle_from_the_leaving_atom": 110}, {"atoms": "Si2–O4", "group": "OH", "length_ang": 1.607, "bond_order": 0.83, "charge": -0.93, "hydrogen_bonds_accepted": 0, "angle_from_the_leaving_atom": 111}]}, {"point": "saddle 1", "what": "Between the two ends of its descents, Si2–F7 forms.", "unstable_mode_per_cm": "55i", "that_mode_mostly_changes": ["Si2–F7"], "free_energy_at_25_C_kJ_per_mol": {"ωB97M-V": 19.9, "PBE0-D3(BJ)": 12.3, "r²SCAN-D4": 3.0, "LC-ωPBE-D3(BJ)": 14.3, "ωB97M-V in C-PCM": 31.3}, "energy_without_thermal_terms_by_ωB97M-V_kJ_per_mol": -57.4, "centre": "Si2", "centre's_charge": 1.93, "centre's_neighbours": [{"atoms": "Si2–O5", "group": "O(Si), which leaves", "length_ang": 1.605, "bond_order": 0.76, "charge": -1.01, "hydrogen_bonds_accepted": 0}, {"atoms": "Si2–N1", "group": "NH₃", "length_ang": 1.845, "bond_order": 0.53, "charge": -0.79, "hydrogen_bonds_accepted": 0, "angle_from_the_leaving_atom": 102}, {"atoms": "Si2–O3", "group": "OH", "length_ang": 1.626, "bond_order": 0.78, "charge": -0.91, "hydrogen_bonds_accepted": 0, "angle_from_the_leaving_atom": 117}, {"atoms": "Si2–O4", "group": "OH", "length_ang": 1.604, "bond_order": 0.83, "charge": -0.93, "hydrogen_bonds_accepted": 0, "angle_from_the_leaving_atom": 115}, {"atoms": "Si2–F7", "group": "F", "length_ang": 2.629, "bond_order": 0.09, "charge": -0.66, "hydrogen_bonds_accepted": 2, "angle_from_the_leaving_atom": 84}]}, {"point": "intermediate 1", "what": "an adduct", "molecules": "Si₂H₈NO₃F + H₂PO₄⁻ + H₃O⁺ + 2 H₂O", "free_energy_at_25_C_kJ_per_mol": {"ωB97M-V": -29.7, "PBE0-D3(BJ)": -30.2, "r²SCAN-D4": -38.9, "LC-ωPBE-D3(BJ)": -30.1, "ωB97M-V in C-PCM": -14.5}, "energy_without_thermal_terms_by_ωB97M-V_kJ_per_mol": -113.7, "centre": "Si2", "centre's_charge": 1.89, "centre's_neighbours": [{"atoms": "Si2–O5", "group": "O(Si), which leaves", "length_ang": 1.651, "bond_order": 0.68, "charge": -1.03, "hydrogen_bonds_accepted": 0}, {"atoms": "Si2–N1", "group": "NH₃", "length_ang": 1.94, "bond_order": 0.44, "charge": -0.77, "hydrogen_bonds_accepted": 0, "angle_from_the_leaving_atom": 89}, {"atoms": "Si2–O3", "group": "OH", "length_ang": 1.662, "bond_order": 0.72, "charge": -0.92, "hydrogen_bonds_accepted": 0, "angle_from_the_leaving_atom": 119}, {"atoms": "Si2–O4", "group": "OH", "length_ang": 1.645, "bond_order": 0.76, "charge": -0.94, "hydrogen_bonds_accepted": 0, "angle_from_the_leaving_atom": 118}, {"atoms": "Si2–F7", "group": "F", "length_ang": 1.78, "bond_order": 0.44, "charge": -0.58, "hydrogen_bonds_accepted": 2, "angle_from_the_leaving_atom": 92}]}, {"point": "saddle 2", "what": "Between the two ends of its descents, Si2–O5 breaks, H25 moves from O10 to O14 and H30 moves from O14 to O5.", "unstable_mode_per_cm": "140i", "that_mode_mostly_changes": ["Si2–O5"], "free_energy_at_25_C_kJ_per_mol": {"ωB97M-V": 17.2, "PBE0-D3(BJ)": 16.8, "r²SCAN-D4": 9.0, "LC-ωPBE-D3(BJ)": 20.3, "ωB97M-V in C-PCM": 20.7}, "energy_without_thermal_terms_by_ωB97M-V_kJ_per_mol": -59.0, "centre": "Si2", "centre's_charge": 1.95, "centre's_neighbours": [{"atoms": "Si2–O5", "group": "OH(Si), which leaves", "length_ang": 2.323, "bond_order": 0.2, "charge": -0.88, "hydrogen_bonds_accepted": 0}, {"atoms": "Si2–N1", "group": "NH₃", "length_ang": 1.848, "bond_order": 0.53, "charge": -0.79, "hydrogen_bonds_accepted": 0, "angle_from_the_leaving_atom": 173}, {"atoms": "Si2–O3", "group": "OH", "length_ang": 1.623, "bond_order": 0.79, "charge": -0.9, "hydrogen_bonds_accepted": 0, "angle_from_the_leaving_atom": 82}, {"atoms": "Si2–O4", "group": "OH", "length_ang": 1.601, "bond_order": 0.83, "charge": -0.93, "hydrogen_bonds_accepted": 0, "angle_from_the_leaving_atom": 88}, {"atoms": "Si2–F7", "group": "F", "length_ang": 1.61, "bond_order": 0.62, "charge": -0.57, "hydrogen_bonds_accepted": 0, "angle_from_the_leaving_atom": 80}]}, {"point": "the products' complex", "molecules": "SiH₅NO₂F⁺ + H₂PO₄⁻ + SiH₄O + 3 H₂O", "free_energy_at_25_C_kJ_per_mol": {"ωB97M-V": 13.3, "PBE0-D3(BJ)": 1.6, "r²SCAN-D4": -2.4, "LC-ωPBE-D3(BJ)": 12.6, "ωB97M-V in C-PCM": 26.1}, "energy_without_thermal_terms_by_ωB97M-V_kJ_per_mol": -65.9, "centre": "Si2", "centre's_charge": 2.01, "centre's_neighbours": [{"atoms": "Si2–O5", "group": "OH(Si), which leaves", "length_ang": 3.703, "bond_order": 0, "charge": -0.87, "hydrogen_bonds_accepted": 2}, {"atoms": "Si2–N1", "group": "NH₃", "length_ang": 1.801, "bond_order": 0.58, "charge": -0.83, "hydrogen_bonds_accepted": 0}, {"atoms": "Si2–O3", "group": "OH", "length_ang": 1.6, "bond_order": 0.83, "charge": -0.91, "hydrogen_bonds_accepted": 1}, {"atoms": "Si2–O4", "group": "OH", "length_ang": 1.596, "bond_order": 0.85, "charge": -0.92, "hydrogen_bonds_accepted": 0}, {"atoms": "Si2–F7", "group": "F", "length_ang": 1.599, "bond_order": 0.65, "charge": -0.57, "hydrogen_bonds_accepted": 0}]}], "another_path": {"mechanism": "associative: the centre takes a new group, and the bond breaks afterwards", "points": ["the reactants' complex", "saddle 1", "intermediate 1", {"point": "saddle 3", "what": "Between the two ends of its descents, H23 moves from O10 to O14 and H30 moves from O14 to O5.", "unstable_mode_per_cm": "547i", "that_mode_mostly_changes": ["O14–H30", "O5–H30"], "free_energy_at_25_C_kJ_per_mol": {"ωB97M-V": 12.1, "PBE0-D3(BJ)": 10.2, "r²SCAN-D4": 2.2, "LC-ωPBE-D3(BJ)": 9.0, "ωB97M-V in C-PCM": 28.2}, "energy_without_thermal_terms_by_ωB97M-V_kJ_per_mol": -64.8, "note": "By ωB97M-V, with the thermal terms, it lies under a neighbouring minimum, and so is no barrier from that side.", "centre": "Si2", "centre's_charge": 1.91, "centre's_neighbours": [{"atoms": "Si2–O5", "group": "OH(Si), which leaves", "length_ang": 1.852, "bond_order": 0.43, "charge": -0.91, "hydrogen_bonds_accepted": 0}, {"atoms": "Si2–N1", "group": "NH₃", "length_ang": 1.859, "bond_order": 0.53, "charge": -0.79, "hydrogen_bonds_accepted": 0, "angle_from_the_leaving_atom": 86}, {"atoms": "Si2–O3", "group": "OH", "length_ang": 1.637, "bond_order": 0.78, "charge": -0.9, "hydrogen_bonds_accepted": 0, "angle_from_the_leaving_atom": 87}, {"atoms": "Si2–O4", "group": "OH", "length_ang": 1.655, "bond_order": 0.73, "charge": -0.88, "hydrogen_bonds_accepted": 1, "angle_from_the_leaving_atom": 92}, {"atoms": "Si2–F7", "group": "F", "length_ang": 1.685, "bond_order": 0.53, "charge": -0.64, "hydrogen_bonds_accepted": 0, "angle_from_the_leaving_atom": 175}], "other_changing_bonds": [{"atoms": "O5–H30", "length_ang": 1.181, "bond_order": 0.44}, {"atoms": "O10–H23", "length_ang": 1.551, "bond_order": 0.17}, {"atoms": "O14–H23", "length_ang": 1.021, "bond_order": 0.66}, {"atoms": "O14–H30", "length_ang": 1.242, "bond_order": 0.39}]}, {"point": "intermediate 2", "what": "an adduct", "molecules": "Si₂H₉NO₃F⁺ + H₂PO₄⁻ + 3 H₂O", "free_energy_at_25_C_kJ_per_mol": {"ωB97M-V": 20.5, "PBE0-D3(BJ)": 18.1, "r²SCAN-D4": 13.0, "LC-ωPBE-D3(BJ)": 18.6, "ωB97M-V in C-PCM": 32.8}, "energy_without_thermal_terms_by_ωB97M-V_kJ_per_mol": -70.5, "centre": "Si2", "centre's_charge": 1.93, "centre's_neighbours": [{"atoms": "Si2–O5", "group": "OH(Si), which leaves", "length_ang": 1.9, "bond_order": 0.39, "charge": -0.85, "hydrogen_bonds_accepted": 0}, {"atoms": "Si2–N1", "group": "NH₃", "length_ang": 1.845, "bond_order": 0.54, "charge": -0.8, "hydrogen_bonds_accepted": 0, "angle_from_the_leaving_atom": 86}, {"atoms": "Si2–O3", "group": "OH", "length_ang": 1.645, "bond_order": 0.76, "charge": -0.88, "hydrogen_bonds_accepted": 0, "angle_from_the_leaving_atom": 84}, {"atoms": "Si2–O4", "group": "OH", "length_ang": 1.64, "bond_order": 0.75, "charge": -0.88, "hydrogen_bonds_accepted": 1, "angle_from_the_leaving_atom": 92}, {"atoms": "Si2–F7", "group": "F", "length_ang": 1.673, "bond_order": 0.54, "charge": -0.63, "hydrogen_bonds_accepted": 0, "angle_from_the_leaving_atom": 175}]}, {"point": "saddle 4", "what": "Between the two ends of its descents, Si2–O5 breaks.", "unstable_mode_per_cm": "162i", "that_mode_mostly_changes": ["Si2–O5"], "free_energy_at_25_C_kJ_per_mol": {"ωB97M-V": 13.5, "PBE0-D3(BJ)": 16.1, "r²SCAN-D4": 7.4, "LC-ωPBE-D3(BJ)": 17.8, "ωB97M-V in C-PCM": 17.5}, "energy_without_thermal_terms_by_ωB97M-V_kJ_per_mol": -65.7, "note": "By ωB97M-V, with the thermal terms, it lies under a neighbouring minimum, and so is no barrier from that side.", "centre": "Si2", "centre's_charge": 1.94, "centre's_neighbours": [{"atoms": "Si2–O5", "group": "OH(Si), which leaves", "length_ang": 2.26, "bond_order": 0.22, "charge": -0.86, "hydrogen_bonds_accepted": 0}, {"atoms": "Si2–N1", "group": "NH₃", "length_ang": 1.855, "bond_order": 0.52, "charge": -0.79, "hydrogen_bonds_accepted": 0, "angle_from_the_leaving_atom": 174}, {"atoms": "Si2–O3", "group": "OH", "length_ang": 1.618, "bond_order": 0.79, "charge": -0.91, "hydrogen_bonds_accepted": 0, "angle_from_the_leaving_atom": 86}, {"atoms": "Si2–O4", "group": "OH", "length_ang": 1.612, "bond_order": 0.81, "charge": -0.93, "hydrogen_bonds_accepted": 0, "angle_from_the_leaving_atom": 86}, {"atoms": "Si2–F7", "group": "F", "length_ang": 1.611, "bond_order": 0.62, "charge": -0.57, "hydrogen_bonds_accepted": 0, "angle_from_the_leaving_atom": 80}]}, "the products' complex"]}, "other_minima": [{"point": "intermediate 3", "what": "an adduct", "molecules": "Si₂H₁₁PNO₇F + 3 H₂O", "free_energy_at_25_C_kJ_per_mol": {"ωB97M-V": -42.1, "PBE0-D3(BJ)": -36.9, "r²SCAN-D4": -45.6, "LC-ωPBE-D3(BJ)": -45.6, "ωB97M-V in C-PCM": -40.4}, "energy_without_thermal_terms_by_ωB97M-V_kJ_per_mol": -126.1, "centre": "Si2", "centre's_charge": 1.85, "centre's_neighbours": [{"atoms": "Si2–O5", "group": "O(Si), which leaves", "length_ang": 1.748, "bond_order": 0.56, "charge": -0.99, "hydrogen_bonds_accepted": 1}, {"atoms": "Si2–N1", "group": "NH₃", "length_ang": 1.946, "bond_order": 0.45, "charge": -0.75, "hydrogen_bonds_accepted": 0, "angle_from_the_leaving_atom": 174}, {"atoms": "Si2–O3", "group": "OH", "length_ang": 1.732, "bond_order": 0.59, "charge": -0.89, "hydrogen_bonds_accepted": 1, "angle_from_the_leaving_atom": 96}, {"atoms": "Si2–O4", "group": "OH₂", "length_ang": 1.875, "bond_order": 0.43, "charge": -0.71, "hydrogen_bonds_accepted": 0, "angle_from_the_leaving_atom": 90}, {"atoms": "Si2–F7", "group": "F", "length_ang": 1.696, "bond_order": 0.51, "charge": -0.63, "hydrogen_bonds_accepted": 0, "angle_from_the_leaving_atom": 92}, {"atoms": "Si2–O11", "group": "O(P)", "length_ang": 1.761, "bond_order": 0.52, "charge": -0.99, "hydrogen_bonds_accepted": 0, "angle_from_the_leaving_atom": 93}], "imaginary_modes_counted_as_real_per_cm": ["65i"]}], "ways_into_side_wells": [{"from": "intermediate 1", "to": "an adduct", "point": "saddle 5", "what": "Between the two ends of its descents, Si2–O11 forms.", "unstable_mode_per_cm": "76i", "that_mode_mostly_changes": ["Si2–O11"], "free_energy_at_25_C_kJ_per_mol": {"ωB97M-V": -3.7, "PBE0-D3(BJ)": 1.0, "r²SCAN-D4": -9.7, "LC-ωPBE-D3(BJ)": -4.6, "ωB97M-V in C-PCM": -2.3}, "energy_without_thermal_terms_by_ωB97M-V_kJ_per_mol": -86.0, "centre": "Si2", "centre's_charge": 1.87, "centre's_neighbours": [{"atoms": "Si2–O5", "group": "O(Si), which leaves", "length_ang": 1.73, "bond_order": 0.56, "charge": -1.0, "hydrogen_bonds_accepted": 1}, {"atoms": "Si2–N1", "group": "NH₃", "length_ang": 1.937, "bond_order": 0.46, "charge": -0.75, "hydrogen_bonds_accepted": 0, "angle_from_the_leaving_atom": 87}, {"atoms": "Si2–O3", "group": "OH", "length_ang": 1.691, "bond_order": 0.65, "charge": -0.93, "hydrogen_bonds_accepted": 0, "angle_from_the_leaving_atom": 96}, {"atoms": "Si2–O4", "group": "OH", "length_ang": 1.715, "bond_order": 0.63, "charge": -0.87, "hydrogen_bonds_accepted": 1, "angle_from_the_leaving_atom": 91}, {"atoms": "Si2–F7", "group": "F", "length_ang": 1.687, "bond_order": 0.53, "charge": -0.63, "hydrogen_bonds_accepted": 0, "angle_from_the_leaving_atom": 165}, {"atoms": "Si2–O11", "group": "O(P)", "length_ang": 2.318, "bond_order": 0.21, "charge": -0.99, "hydrogen_bonds_accepted": 1, "angle_from_the_leaving_atom": 86}]}], "net_reaction": {"about": "That bond's reaction with the neutral reagent, between separate molecules in the continuum with no explicit water, each at 1 mol/L but for water, which is pure. Against eight measured equilibria, ωB97M-V's net reactions are 28 kJ/mol (109%) too favourable for the four in which HF replaces a borate's OH, and 6 (47%) off on average for the rest. Against the NBS tables (Wagman et al., J. Phys. Chem. Ref. Data 11, Suppl. 2, 1982), ωB97M-V in SMD hydrates a lone HF 14 kJ/mol (43%) too weakly, and a water 4 kJ/mol (16%) too strongly, which by itself makes the side with HF too high.", "smiles": "F + N[Si](O)(O)O[SiH3] >> N[Si](O)(O)F + O[SiH3]", "free_energy_at_25_C_kJ_per_mol": {"ωB97M-V": -33.1, "PBE0-D3(BJ)": -31.2, "r²SCAN-D4": -35.5, "LC-ωPBE-D3(BJ)": -30.6, "CCSD(T)": -31.0, "ωB97M-V in C-PCM": -29.8}, "energy_without_thermal_terms_by_ωB97M-V_kJ_per_mol": -26.9}, "other_saddles_or_held_points": {"about": "These are the structures' own B3LYP-D4 energies, with no thermal terms, above the reactants' complex. None is on the paths above.", "list": [{"between": ["intermediate 3", "an adduct"], "is_a_saddle": true, "energy_kJ_per_mol": -15.0, "changing_bonds_ang": ["O–H 1.24", "O–H 1.18"]}]}, "starts_in_the_search": 9624, "series": ["Si–OSiH₃, with OH or NH₂ on the centre, in which what changes is the number of NH₂ groups on the centre", "Si(NH₂)(OH)₂–OSiH₃ with each etchant"], "structures_ang": {"the separate cluster": ["N 1.015 1.491 1.122", "Si -0.299 0.729 0.376", "O -1.072 -0.232 1.466", "O -1.220 1.950 -0.220", "O 0.027 -0.289 -0.861", "Si 0.320 -1.846 -1.307", "H 1.499 2.260 0.663", "H 1.644 0.965 1.724", "H -1.303 0.148 2.327", "H -1.840 1.751 -0.938", "H -0.870 -2.689 -1.037", "H 0.619 -1.855 -2.758", "H 1.481 -2.383 -0.555"], "the reactants' complex": ["N 1.569 -0.047 -0.250", "Si 0.472 -1.285 -1.005", "O -0.940 -1.159 -0.236", "O 0.459 -0.984 -2.584", "O 1.153 -2.704 -0.693", "Si 1.203 -4.140 0.129", "F -2.793 0.336 -1.018", "O -0.744 4.376 0.357", "P -0.826 2.811 0.082", "O 0.393 2.432 -0.697", "O -2.174 2.576 -0.621", "O -0.919 2.101 1.478", "O -0.860 -1.661 2.498", "O 0.045 1.525 -3.263", "O 0.819 0.440 2.446", "H 1.552 -0.069 0.789", "H 2.546 -0.131 -0.554", "H 0.175 1.971 -2.391", "H 0.295 -0.045 -2.910", "H 1.881 -5.129 -0.737", "H 1.965 -3.947 1.383", "H -0.177 -4.582 0.434", "H -2.480 1.505 -0.813", "H -1.504 4.753 0.834", "H 1.241 0.924 -0.482", "H -1.691 -0.557 -0.559", "H -0.157 1.529 1.829", "H -1.044 -1.537 1.540", "H -1.706 -1.507 2.944", "H 0.737 1.882 -3.841", "H 1.278 0.663 3.270", "H 0.230 -0.339 2.641"], "saddle 1": ["N -3.093 -1.943 -1.598", "Si -1.513 -1.028 -1.332", "O -1.469 -0.257 -2.763", "O -1.866 -0.196 -0.007", "O -0.463 -2.223 -1.120", "Si 0.915 -3.088 -1.396", "F 0.634 0.488 -1.400", "O 1.249 -1.690 2.542", "P 1.305 -0.195 1.952", "O 1.916 -0.356 0.508", "O -0.116 0.349 1.840", "O 2.226 0.561 2.859", "O -0.241 2.878 1.537", "O 0.025 2.951 -0.988", "O 2.022 3.244 2.708", "H -3.899 -1.312 -1.702", "H -3.314 -2.568 -0.812", "H -0.672 0.302 -2.832", "H -1.165 -0.006 0.690", "H 1.472 -3.499 -0.088", "H 1.894 -2.273 -2.146", "H 0.553 -4.289 -2.185", "H 1.364 0.014 -0.289", "H 0.709 -2.306 2.018", "H -3.072 -2.529 -2.443", "H 2.196 2.265 2.786", "H -0.262 1.859 1.692", "H -0.152 2.977 0.508", "H 0.249 1.995 -1.191", "H -0.811 3.130 -1.445", "H 0.650 3.158 1.959", "H 2.727 3.588 2.139"], "intermediate 1": ["N -3.011 -1.954 -1.725", "Si -1.350 -0.987 -1.463", "O -1.839 0.009 -2.700", "O -1.795 -0.737 0.100", "O -0.515 -2.363 -1.833", "Si 0.973 -3.038 -1.651", "F 0.155 -0.055 -1.277", "O 1.407 -1.602 2.538", "P 1.335 -0.065 2.084", "O 2.013 -0.012 0.638", "O -0.121 0.345 1.941", "O 2.185 0.703 3.041", "O -0.350 2.819 1.403", "O 0.138 2.722 -1.128", "O 1.786 3.383 2.720", "H -3.835 -1.367 -1.560", "H -3.085 -2.753 -1.089", "H -1.225 0.717 -2.942", "H -1.150 -0.320 0.722", "H 0.908 -4.415 -2.194", "H 1.337 -3.092 -0.213", "H 2.006 -2.269 -2.386", "H 1.362 -0.055 -0.102", "H 0.930 -2.216 1.952", "H -3.097 -2.324 -2.676", "H 2.011 2.438 2.928", "H -0.349 1.809 1.632", "H -0.138 2.858 0.402", "H 1.006 3.082 -1.371", "H 0.209 1.756 -1.275", "H 0.471 3.171 1.910", "H 1.627 3.811 3.576"], "saddle 2": ["N -1.531 2.317 0.154", "Si -1.217 0.713 1.017", "O -2.133 -0.172 0.010", "O 0.383 0.725 1.014", "O -1.113 -1.291 2.186", "Si -1.514 -1.502 3.789", "F -1.866 1.160 2.421", "O 2.245 -2.407 -2.217", "P 1.920 -0.918 -1.717", "O 1.841 -1.034 -0.209", "O 0.467 -0.677 -2.326", "O 2.902 0.074 -2.265", "O -0.273 1.882 -2.339", "O 0.469 -2.971 1.013", "O 2.275 2.696 -2.155", "H -1.077 3.110 0.623", "H -1.140 2.273 -0.816", "H -2.263 -1.107 0.234", "H 0.948 0.016 0.570", "H -1.247 -2.915 4.150", "H -2.951 -1.194 3.963", "H -0.706 -0.608 4.652", "H 0.627 2.310 -2.296", "H 2.406 -2.478 -3.173", "H 1.015 -2.322 0.491", "H -2.527 2.551 0.075", "H 0.168 0.280 -2.352", "H -0.679 2.188 -3.164", "H 0.002 -3.505 0.352", "H -0.514 -1.982 1.742", "H 2.495 3.038 -1.275", "H 2.586 1.752 -2.154"], "the products' complex": ["N -2.224 0.190 -2.357", "Si -1.885 -1.133 -1.183", "O -2.228 -0.509 0.250", "O -0.407 -1.680 -1.433", "O 1.555 -1.060 0.188", "Si 2.697 -2.189 0.633", "F -2.922 -2.270 -1.617", "O 0.567 0.349 2.091", "P 0.203 1.819 1.962", "O -0.025 2.586 3.217", "O -1.103 1.922 1.015", "O 1.324 2.582 1.124", "O 1.937 1.313 -1.173", "O -0.591 2.280 -1.769", "O -1.388 -1.443 2.457", "H -1.580 1.031 -2.179", "H -3.191 0.542 -2.299", "H -1.956 -0.977 1.128", "H 0.354 -1.435 -0.823", "H 3.881 -1.514 1.218", "H 2.129 -3.133 1.626", "H 3.074 -2.910 -0.602", "H -1.521 1.058 0.785", "H 1.153 -0.488 0.933", "H -2.076 -0.097 -3.334", "H 1.590 2.141 0.269", "H 1.930 0.385 -0.848", "H 2.805 1.458 -1.579", "H -0.812 2.399 -0.823", "H 0.334 1.946 -1.737", "H -0.606 -0.827 2.456", "H -1.018 -2.338 2.402"], "saddle 3": ["N -1.112 -1.617 -0.348", "Si 0.650 -1.054 -0.161", "O 1.788 -1.494 -1.253", "O 0.848 0.011 1.090", "O 0.208 0.313 -1.330", "Si 1.103 0.758 -2.686", "F 0.911 -2.366 0.864", "O -0.994 -0.229 3.045", "P -2.262 0.636 2.582", "O -2.563 0.303 1.127", "O -3.348 0.436 3.580", "O -1.784 2.164 2.666", "O 0.272 2.680 0.965", "O -1.740 1.676 -0.868", "O 3.400 -3.624 -0.820", "H -1.737 -0.995 0.226", "H -1.460 -1.563 -1.312", "H 2.365 -2.274 -1.051", "H 0.739 0.976 0.917", "H 2.495 1.087 -2.317", "H 0.420 1.981 -3.172", "H 1.050 -0.279 -3.736", "H -2.167 1.222 -0.058", "H -0.242 -0.192 2.394", "H -1.258 -2.576 -0.017", "H 3.468 -3.858 0.120", "H -0.122 2.955 0.120", "H 0.920 3.365 1.195", "H -2.378 1.620 -1.599", "H -0.744 0.979 -1.122", "H 4.312 -3.436 -1.091", "H -1.038 2.396 2.052"], "intermediate 2": ["N -0.220 -2.428 -0.211", "Si 1.392 -1.530 -0.191", "O 2.472 -1.741 -1.413", "O 1.477 -0.390 0.986", "O 0.572 -0.307 -1.391", "Si 1.258 0.316 -2.820", "F 2.039 -2.717 0.795", "O -0.090 -0.886 3.142", "P -1.542 -0.332 2.735", "O -1.875 -0.840 1.342", "O -2.489 -0.662 3.836", "O -1.379 1.260 2.679", "O 0.571 2.120 1.031", "O -1.743 0.519 -0.870", "O -0.906 3.144 -0.974", "H -0.138 -3.383 0.155", "H -0.907 -1.917 0.411", "H 3.198 -2.363 -1.254", "H 1.175 0.543 0.832", "H 2.558 0.937 -2.508", "H 0.282 1.339 -3.253", "H 1.372 -0.741 -3.841", "H -1.911 0.078 0.022", "H 0.586 -0.745 2.430", "H -0.654 -2.489 -1.139", "H -1.550 3.789 -0.644", "H 0.115 2.599 0.288", "H 1.189 2.751 1.430", "H -2.400 0.155 -1.484", "H -0.400 0.042 -1.183", "H -1.387 2.286 -1.001", "H -0.666 1.591 2.064"], "saddle 4": ["N 0.194 3.430 0.178", "Si -0.032 1.712 0.841", "O -1.280 1.332 -0.116", "O 1.464 1.173 0.579", "O -0.419 -0.274 1.847", "Si -1.577 -0.553 3.016", "F -0.373 2.212 2.334", "O 0.765 -2.293 -2.918", "P 0.529 -0.909 -2.138", "O 1.608 -0.880 -1.080", "O -0.913 -1.062 -1.454", "O 0.445 0.251 -3.077", "O -1.194 -3.175 0.070", "O 1.149 -2.264 1.148", "O 0.771 2.894 -2.536", "H 0.954 3.944 0.640", "H 0.437 3.357 -0.839", "H -1.346 0.413 -0.461", "H 1.588 0.375 -0.016", "H -2.775 0.230 2.646", "H -1.090 -0.125 4.349", "H -1.882 -2.002 3.043", "H -0.344 -3.104 0.560", "H 0.155 -2.437 -3.662", "H 1.475 -1.854 0.303", "H -0.646 4.014 0.253", "H -1.035 -1.892 -0.888", "H -1.135 -4.004 -0.430", "H 1.927 -2.514 1.668", "H 0.227 -1.016 1.640", "H 1.683 3.099 -2.792", "H 0.670 1.922 -2.705"], "intermediate 3": ["N 2.523 0.775 -0.432", "Si 0.581 0.659 -0.378", "O 0.533 0.776 -2.106", "O 0.826 0.548 1.478", "O -1.146 0.508 -0.155", "Si -2.363 1.584 -0.401", "F 0.521 2.341 -0.165", "O 0.675 -3.400 0.573", "P 0.038 -2.413 -0.340", "O -0.094 -3.026 -1.783", "O 0.817 -1.084 -0.467", "O -1.417 -2.024 0.152", "O 1.542 -1.725 2.592", "O -0.907 1.695 3.102", "O -0.712 -1.151 -3.456", "H 2.890 0.325 -1.276", "H 2.839 1.749 -0.452", "H 0.373 1.671 -2.433", "H 1.070 -0.336 1.900", "H -3.630 0.813 -0.432", "H -2.202 2.309 -1.686", "H -2.441 2.580 0.699", "H -1.453 2.372 2.669", "H 1.263 -2.439 1.968", "H 2.984 0.331 0.368", "H -1.528 -1.022 0.087", "H 0.150 1.001 2.064", "H 1.057 -1.897 3.413", "H -0.291 -0.375 -2.985", "H -0.455 2.165 3.822", "H -0.378 -2.339 -2.486", "H -1.665 -0.969 -3.454"], "saddle 5": ["N -0.639 1.079 -1.663", "Si 0.342 1.524 -0.054", "O -0.048 3.167 -0.144", "O 1.309 1.428 1.359", "O -1.071 1.065 0.832", "Si -2.017 1.966 1.843", "F 1.713 1.554 -1.036", "O 0.650 -2.294 1.822", "P 0.040 -1.892 0.445", "O 0.052 -3.234 -0.332", "O 0.751 -0.751 -0.230", "O -1.475 -1.496 0.655", "O 0.999 -0.290 3.342", "O -0.096 -3.118 -2.860", "O 1.741 -1.147 -2.797", "H -1.590 1.455 -1.623", "H -0.190 1.474 -2.495", "H 0.674 3.747 -0.421", "H 2.257 1.501 1.179", "H -2.883 2.899 1.081", "H -1.205 2.734 2.816", "H -2.877 1.004 2.575", "H 0.573 -2.395 -3.000", "H 0.775 -1.507 2.486", "H -0.718 0.071 -1.820", "H -1.523 -0.495 0.743", "H 1.082 0.420 2.639", "H 0.207 -0.069 3.854", "H 2.649 -1.484 -2.791", "H -0.938 -2.768 -3.193", "H -0.075 -3.189 -1.360", "H 1.530 -0.955 -1.855"]}, "run_times": ["search by a learned potential (OrbMol-v2) plus a model of solvation (32 atoms): 948 s on 32 vCPUs (AMD EPYC).", "convergence of saddles, with the descents to their ends, by B3LYP-D4 in C-PCM water, in PySCF, 6 runs (32 atoms): 771 to 1,805 s each on 16 vCPUs (AMD EPYC, Intel Xeon).", "relaxation of the lowest candidates by B3LYP-D4 in C-PCM water, in PySCF, 7 runs (32 atoms): 372 to 1,214 s each on 16 vCPUs (AMD EPYC, Intel Xeon).", "vibrations by B3LYP-D4 in C-PCM water, in PySCF, 11 runs (32 atoms): 818 to 1,605 s each on 32 vCPUs (AMD EPYC, Intel Xeon).", "def2-TZVPD single points in PySCF, in four functionals in SMD water, and in ωB97M-V also in C-PCM and a vacuum, 12 runs (32 atoms): 835 to 1,648 s each on 8 vCPUs (AMD EPYC, Intel Xeon).", "search by a learned potential (OrbMol-v2) plus a model of solvation, 3 runs (13 to 19 atoms): 108 to 689 s each on 16 vCPUs (AMD EPYC, Intel Xeon).", "relaxation of the lowest candidates by B3LYP-D4 in C-PCM water, in PySCF, 4 runs (2 to 13 atoms): 12 to 188 s each on 4 vCPUs (AMD EPYC).", "vibrations by B3LYP-D4 in C-PCM water, in PySCF, 4 runs (2 to 13 atoms): 7 to 245 s each on 4 vCPUs (AMD EPYC).", "relaxation of the lowest candidates by B3LYP-D4 in C-PCM water, in PySCF, 2 runs (19 atoms): 194 to 320 s each on 8 vCPUs (AMD EPYC, Intel Xeon).", "vibrations by B3LYP-D4 in C-PCM water, in PySCF, 2 runs (19 atoms): 299 to 307 s each on 16 vCPUs (AMD EPYC, Intel Xeon).", "def2-TZVPD single points in PySCF, in four functionals in SMD water, and in ωB97M-V also in C-PCM and a vacuum, 6 runs (2 to 19 atoms): 11 to 429 s each on 4 vCPUs (AMD EPYC).", "search by a learned potential (OrbMol-v2) plus a model of solvation, 3 runs (2 to 9 atoms): 11 to 216 s each on 4 vCPUs (AMD EPYC)."]}